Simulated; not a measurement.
{"formula": "CaY2Pt3", "space_group": "P4/mmm", "property": "Bader charges", "method": {"name": "r²SCAN, with Bader's analysis of the density", "program": "our DFT code", "known_error": "In our tests on over 100 crystals, our DFT code's and VASP's mean charges of an element differed by 0.01 e in the median, and by about 0.3 e at most, in perchlorates, where our DFT code's match a calculation with all the electrons."}, "notes": ["A Bader charge is not an oxidation state: in a salt it's usually smaller, and in an alloy it also counts how the atoms share the space.", "Our own script averages the atoms' charges, and gives any maximum of the density on a bond between two like atoms of a non-metal or metalloid to those atoms.", "Electrons between the atoms, as in an electride, count as an atom's unless the density has a maximum there.", "The values leave out spin–orbit coupling."], "structure": {"cell": {"a": 3.477, "c": 10.513}, "sites": [["Ca", "1a", 0, 0, 0], ["Y", "2g", 0, 0, 0.3325], ["Pt", "1d", 0.5, 0.5, 0.5], ["Pt", "2h", 0.5, 0.5, 0.1813]], "relaxed_in": "r²SCAN", "starting_structure": "a calculated one from the Alexandria database"}, "values": {"mean_charges_e": {"Ca": 1.38, "Y": 1.76, "Pt": -1.63}, "mean_basin_volumes_Å3": {"Ca": 13.2, "Y": 14.1, "Pt": 28.6}}, "ground_state": {"method": "r²SCAN", "program": "our DFT code", "energy_above_hull_meV_per_atom": 39, "magnetic_order": "none"}, "run_times": {"this_property": ["Our DFT code, r²SCAN single point with Bader charges (6 atoms, 726 k-points): 14 s on 4 vCPUs (AMD EPYC)."]}}